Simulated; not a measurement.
{"formula": "CaLa2Ag6", "space_group": "P6/mmm", "property": "optical response and colour of a metal", "method": {"name": "r²SCAN", "program": "dft", "known_error": "In our tests on 21 metals, its reflectance near 633 nm missed the measured one by 4 percentage points in the median, but by 19 to 28 in copper, TiN and AuAl₂, and in an earlier test by 38 in VN."}, "notes": ["The spectrum is that of independent particles, without local fields or spin–orbit coupling. The free electrons' damping isn't calculated, but taken as 0.1 eV. The transitions between bands are smeared by 0.1 eV, and their lifetimes, which would smooth peaks and dips, are left out.", "A reflectance is a flat surface's at normal incidence, and the colour is that of its mirror reflection in daylight. They and ε are means over polarisations. The film is free-standing and has that mean ε, and the sunlight is AM1.5G. The sphere is far smaller than the wavelength, and a value for a range is a mean over photon energy.", "r²SCAN puts the filled d bands of Ag too high, so any transitions from them begin too low, in a true metal by some tenths of an eV. r²SCAN misplaces the f levels of La, so the transitions from or to them are unreliable.", "The lowest plasmon is taken as the first energy at which ε₁ rises through zero with an ε₂ under 2, or under 5 if that zero is sharp. The strongest peak of energy loss can lie far higher. Over 8 eV ε₁ often grazes zero, so the plasmon can be many eV wide, and another zero could have counted. Its energy hasn't been tested against measurement."], "structure": {"cell": {"a": 8.269, "c": 3.706}, "sites": [["Ca", "1a", 0, 0, 0], ["La", "2c", "1/3", "2/3", 0], ["Ag", "6k", 0.3315, 0, 0.5]], "relaxed_in": "r²SCAN", "starting_structure": "a calculated one from the Alexandria database"}, "values": {"unscreened_plasma_energy_of_free_electrons_eV": 4.26, "least_unscreened_plasma_energy_over_polarisations_eV": 3.76, "polarisation_of_plasmon_and_onset": "across c", "lowest_plasmon_eV": 9.86, "interband_onset_eV": null, "reflectance_percent": {"450 nm": 49, "550 nm": 62, "633 nm": 68, "650 nm": 69}, "permittivity_at_633_nm": {"ε1": -9.6, "ε2": 9.8}, "interband_ε2": {"0.5 eV": 73, "0.75 eV": 48, "1 eV": 35, "1.25 eV": 28, "1.5 eV": 18, "2 eV": 9.3, "3 eV": 5.7, "5 eV": 5.1}, "plasmonic_quality_−ε1/ε2_at_633_nm": 0.98, "colour_CIELAB": {"L*": 83, "a*": -1, "b*": 12, "C*": 12}, "sunlight_absorbed_by_an_opaque_piece_percent": 33, "daylight_through_a_10_nm_film_percent": 42, "width_of_hyperbolic_range_eV": 0.0, "absorption_of_a_small_sphere_in_water_um2_per_um3": {"400 to 700 nm": 36, "700 to 1350 nm": 4.6}, "mean_interband_ε2_from_800_to_2500_nm": 38}, "ground_state": {"method": "r²SCAN", "program": "dft", "energy_above_hull_meV_per_atom": 23, "magnetic_order": "none"}, "notes_on_the_results": {"notes": ["The free electrons' plasma energy is 4.26 eV (4.5 across c and 3.8 along c). The plasmon is given for light polarised across c, where the crystal conducts best. That polarisation's ε₁ first rises through zero at 3.73 eV, but with an ε₂ of 3.9 that is too damped to count as a plasmon. With such a loss a zero counts only if its width is under a fifth of its energy, and this one's width is 2.14 eV. The lowest zero that is sharp, or has little loss, is the plasmon at 9.86 eV.", "Up to 8 eV, the mean ε₂ of the transitions between bands has a local peak of 5.8 at 5.6 eV. For light polarised across c, the ε₂ of the transitions between bands is already over 1 at 0.3 eV, the lowest energy that is looked at, so no onset is given. A clear window, in which it stays under 1 just above the plasmon, is looked for only where the plasmon lies under 5 eV.", "At 633 nm, depending on the polarisation, it reflects 70% across c and 63% along c, a contrast of 8 points by the unrounded values.", "Between 0.5 and 5 eV, a small sphere of it in water absorbs with its most prominent peak at 3.96 eV, where its cross-section for each volume is 67 μm² per μm³ and ε is −1.6 + 4.1i for the polarisation that absorbs most. The sphere's plasmon needs ε₁ near −3.5 and a small ε₂.", "From 4.98 eV to 5.59 eV, ε₁ is negative for one polarisation and positive for another, and that is the widest of several such stretches. But to count as hyperbolic it has to be larger in size than ε₂ in both, and no such range is 0.05 eV wide. Within that stretch it comes nearest at 5.20 eV, where ε is 0.89 + 6.0i across c and −0.50 + 4.8i along c."]}, "run_times": {"this_property": ["r²SCAN single point with independent-particle optics (9 atoms, 324 k-points, 167 bands, k·p interpolation between the k-points): 87 s on 4 vCPUs (AMD EPYC)."]}}